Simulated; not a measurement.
{"material": "amorphous Si₅₄B₄₆ oxynitride with 39% N", "family": "silicate glasses and oxynitrides", "design": {"base": "Si", "second": "B", "second_percent": 46, "third": null, "third_percent": 0, "fourth": null, "fourth_percent": 0, "nitrogen": 39}, "nominal_atomic_percent": {"B": 18.54, "N": 23.28, "O": 36.41, "Si": 21.76}, "method": "One cell of this glass, which learned potentials quenched from the melt and DFT then relaxed. One cell's values scatter about the glass's. Springs kept the hot anions from pairing. So fast a quench leaves more disorder than a real glass has, and the composition may really crystallise or unmix. VASP then calculated the cells in r²SCAN+rVV10 at one k-point, without spin. A cell counts as relaxed if no force is over 0.15 eV/Å. A learned potential proposes how the ions follow a strain or a field, and directions in which it slides are pinned. That can leave one cell's modulus a fifth too high. The moduli are Voigt's averages, an upper bound. Neighbours are counted within 1.32 times the cation's usual distance to its three nearest anions, and their means are over the cations. The mean bond length averages each kind of bond's median. The formation energy is from the elements' crystals and molecules, whose runs had their own cutoff and k-meshes, with no correction. The electrons' responses are plain r²SCAN's. The spectrum is of independent electrons on a finer mesh, with the empty bands raised by HSE06's shift. Tauc's line is fitted where α is 30,000 to 200,000 per cm, and no gap is given where it ends well below the cells' lowest transitions. The index is at 633 nm, from ε∞ in a finite field, with that spectrum's dispersion.", "check_against_measurements": {"summary": "Against measurements on dense films and bulk glasses of oxides and oxynitrides, this method's mean error, and its root-mean-square error in a change, were: density 1% low and 5% (45 cases); Young's modulus 18% low and 21% (29 cases); index 1% high and 3% (34 cases); dielectric constant κ 3% low and 37% (76 cases); Tauc gap 13% low and 23% (31 cases, and 1 with no value). Over amorphous materials of all sorts, they were 1% high and 2% for 50 bond lengths, and 1% high and 13% for 53 coordination numbers. No formation energy or thermal conductivity was compared.", "properties": {"density": {"bar": "met", "least_change_taken_as_resolved": "12%"}, "Young's modulus": {"bar": "missed, with an error in a change of 21% (23% among films), against a bar of 11% and 64% for predicting no change", "least_change_taken_as_resolved": "26%"}, "refractive index": {"bar": "missed, with an error in a change of 4.1% among films, against a bar of 3.5% and 19% for predicting no change", "least_change_taken_as_resolved": "7%"}, "dielectric constant κ": {"bar": "missed, with an error in a change of 37% (45% among films), against a bar of 15% and 90% for predicting no change", "least_change_taken_as_resolved": "45%"}, "Tauc gap": {"bar": "missed, with an error in a change of 23%, against a bar of 9% and 39% for predicting no change", "least_change_taken_as_resolved": "26%"}, "mean bond length": {"bar": "missed, with an error in a change of 2.7% among films, against a bar of 2% and 22% for predicting no change", "least_change_taken_as_resolved": "4%"}, "mean coordination number": {"bar": "missed, with an error in a change of 13% (15% among films), against a bar of 10% and 69% for predicting no change", "least_change_taken_as_resolved": "17%"}}}, "caution": "Some of these results are doubtful; see the notes after them.", "atoms_in_the_cell": {"B": 18, "N": 24, "O": 37, "Si": 23}, "density_g_per_cm3": 2.293, "youngs_modulus_gpa": 87.258, "mean_coordination": 3.537, "mean_bond_length_angstrom": 1.579, "formation_energy_ev_per_atom": -1.982, "static_dielectric_constant": 4.703, "refractive_index": 1.641, "tauc_gap_ev": 5.6, "bulk_modulus_gpa": 60.696, "shear_modulus_gpa": 34.615, "electronic_dielectric_constant": 2.643, "hse06_gap_between_levels_at_gamma_ev": 5.187, "failures": [], "structure_from_the_learned_potential": {"cubic_cell_side_angstrom": 10.841, "positions_angstrom": {"B": [[2.334, 4.138, 5.587], [9.727, 0.563, 9.029], [10.063, 4.286, 1.71], [5.672, 2.767, 0.268], [1.698, 10.69, 5.878], [5.85, 5.022, 7.43], [5.506, 3.767, 8.803], [0.064, 6.206, 6.475], [6.182, 9.763, 10.64], [1.57, 2.166, 0.797], [9.914, 3.927, 6.276], [3.535, 4.283, 7.014], [1.008, 4.175, 7.687], [9.507, 1.509, 6.567], [5.968, 7.401, 3.446], [3.396, 0.076, 7.344], [4.311, 1.654, 9.25], [6.104, 7.857, 9.526]], "N": [[0.101, 5.273, 2.406], [2.99, 4.942, 2.5], [4.231, 1.223, 7.916], [2.1, 6.708, 4.042], [8.441, 9.083, 2.819], [3.666, 7.518, 6.385], [1.398, 3.817, 4.544], [10.75, 4.888, 6.996], [4.612, 4.407, 7.878], [2.042, 9.578, 0.002], [0.999, 1.057, 1.06], [4.84, 6.638, 3.872], [8.418, 1.199, 5.68], [2.035, 3.417, 0.517], [5.213, 2.703, 9.711], [8.785, 0.968, 1.837], [1.637, 9.345, 5.255], [1.425, 0.835, 4.814], [2.182, 3.78, 6.991], [9.44, 0.473, 7.621], [10.488, 2.537, 6.334], [3.477, 7.477, 1.399], [3.626, 4.797, 5.63], [8.819, 4.236, 5.433]], "O": [[4.781, 3.135, 1.256], [0.121, 0.178, 9.447], [6.958, 8.847, 9.986], [4.806, 9.528, 10.695], [0.923, 3.968, 9.029], [0.83, 7.89, 1.755], [5.799, 1.866, 5.661], [6.69, 4.48, 8.427], [6.747, 10.828, 4.119], [8.391, 6.385, 3.564], [8.304, 9.385, 5.73], [4.222, 10.516, 6.226], [3.852, 5.192, 10.815], [5.967, 5.854, 6.357], [10.173, 9.797, 0.733], [5.656, 6.932, 10.416], [6.687, 0.007, 0.386], [10.262, 2.219, 3.627], [5.602, 7.946, 8.254], [6.566, 7.284, 2.195], [10.288, 3.893, 0.417], [6.467, 8.237, 4.395], [8.748, 1.023, 9.898], [6.975, 2.495, 0.56], [10.014, 6.73, 5.539], [6.65, 10.787, 7.34], [9.253, 6.978, 1.182], [2.028, 0.187, 7.145], [3.515, 9.614, 8.437], [0.759, 6.015, 10.774], [8.917, 3.85, 2.24], [2.382, 9.728, 2.685], [3.331, 7.287, 9.332], [10.67, 10.274, 3.256], [1.168, 6.974, 6.685], [7.38, 2.485, 3.55], [3.561, 0.907, 10.162]], "Si": [[1.511, 5.1, 3.406], [5.346, 0.741, 6.741], [0.821, 4.392, 10.537], [3.987, 8.018, 7.996], [0.018, 6.606, 1.285], [3.439, 10.133, 10.054], [7.859, 1.132, 0.404], [7.074, 1.479, 4.733], [3.453, 6.537, 2.904], [0.612, 10.601, 0.089], [7.548, 9.43, 4.27], [8.145, 10.687, 6.708], [4.552, 6.23, 5.54], [9.517, 10.267, 2.149], [8.2, 7.457, 2.336], [8.847, 2.36, 2.865], [1.323, 10.254, 3.816], [4.06, 6.779, 10.718], [3.482, 4.115, 1.118], [0.504, 2.303, 4.838], [9.002, 5.705, 4.833], [2.093, 7.707, 5.539], [2.232, 8.672, 1.453]]}}, "structure_relaxed_by_dft": {"cubic_cell_side_angstrom": 10.86, "positions_angstrom": {"B": [[2.347, 4.146, 5.595], [9.747, 0.567, 9.052], [10.085, 4.287, 1.714], [5.685, 2.772, 0.26], [1.699, 10.712, 5.894], [5.862, 5.047, 7.448], [5.523, 3.776, 8.812], [0.058, 6.212, 6.49], [6.196, 9.783, 10.659], [1.579, 2.172, 0.796], [9.925, 3.934, 6.288], [3.543, 4.294, 7.036], [1.006, 4.167, 7.69], [9.532, 1.507, 6.576], [5.981, 7.409, 3.452], [3.404, 0.099, 7.348], [4.317, 1.668, 9.265], [6.116, 7.87, 9.534]], "N": [[0.111, 5.277, 2.399], [2.998, 4.953, 2.5], [4.249, 1.228, 7.93], [2.11, 6.717, 4.048], [8.451, 9.095, 2.821], [3.667, 7.533, 6.394], [1.411, 3.822, 4.55], [10.774, 4.89, 7.0], [4.62, 4.432, 7.902], [2.049, 9.602, 0.008], [1.008, 1.067, 1.085], [4.843, 6.663, 3.879], [8.436, 1.199, 5.697], [2.04, 3.426, 0.507], [5.223, 2.711, 9.719], [8.801, 0.968, 1.845], [1.637, 9.361, 5.268], [1.415, 0.833, 4.823], [2.191, 3.784, 7.004], [9.457, 0.471, 7.641], [10.511, 2.542, 6.351], [3.482, 7.496, 1.395], [3.641, 4.807, 5.647], [8.819, 4.236, 5.454]], "O": [[4.786, 3.132, 1.247], [0.131, 0.208, 9.479], [6.966, 8.863, 10.002], [4.816, 9.557, 10.708], [0.899, 3.968, 9.036], [0.834, 7.898, 1.75], [5.819, 1.866, 5.678], [6.713, 4.492, 8.435], [6.771, 10.845, 4.138], [8.418, 6.398, 3.577], [8.325, 9.406, 5.744], [4.232, 10.54, 6.231], [3.864, 5.207, 10.842], [5.977, 5.875, 6.37], [10.204, 9.824, 0.74], [5.66, 6.945, 10.423], [6.709, 0.001, 0.395], [10.281, 2.219, 3.642], [5.606, 7.962, 8.262], [6.583, 7.283, 2.2], [10.309, 3.89, 0.417], [6.489, 8.243, 4.405], [8.763, 1.015, 9.921], [6.994, 2.504, 0.546], [10.003, 6.742, 5.574], [6.666, 10.805, 7.361], [9.272, 6.989, 1.183], [2.034, 0.195, 7.159], [3.517, 9.629, 8.456], [0.756, 6.016, 10.786], [8.941, 3.846, 2.247], [2.365, 9.739, 2.698], [3.338, 7.297, 9.342], [10.67, 10.283, 3.281], [1.169, 6.977, 6.682], [7.394, 2.491, 3.559], [3.557, 0.917, 10.172]], "Si": [[1.516, 5.109, 3.407], [5.363, 0.74, 6.757], [0.818, 4.392, 10.546], [3.99, 8.039, 8.006], [0.019, 6.613, 1.281], [3.445, 10.158, 10.074], [7.874, 1.135, 0.409], [7.095, 1.484, 4.746], [3.459, 6.55, 2.904], [0.625, 10.635, 0.1], [7.565, 9.44, 4.281], [8.163, 10.708, 6.725], [4.558, 6.244, 5.55], [9.531, 10.281, 2.156], [8.218, 7.462, 2.342], [8.865, 2.36, 2.875], [1.308, 10.268, 3.831], [4.063, 6.794, 10.734], [3.487, 4.121, 1.116], [0.507, 2.315, 4.85], [8.978, 5.719, 4.872], [2.095, 7.721, 5.542], [2.234, 8.69, 1.453]]}}, "notes_on_the_results": {"known_limit": "Over the 6 cells of amorphous Si₅₄B₄₆ oxynitride with 39% N, 8 of the 111 B atoms have only two neighbours. The learned potential's fast quench often leaves such atoms, so boron's coordination here, and the properties that depend on it, needn't be a real glass's."}, "run_times": ["melt and quench on the learned potential PET-MAD-S 1.6 (with VASP's single points, to correct its pressure), 5 runs (99 to 102 atoms): 2,844 to 7,514 s each on 4 vCPUs (AMD EPYC, Intel Xeon).", "r²SCAN+rVV10 relaxation in VASP, 6 runs (97 to 102 atoms): 177 to 401 s each on 16 vCPUs (AMD EPYC, Intel Xeon).", "r²SCAN response to a field in VASP, 4 runs (97 to 102 atoms): 902 to 1,604 s each on 16 vCPUs (AMD EPYC).", "r²SCAN response to a field in VASP (again, by damped steps, as the Born charges had missed their sum rule), 2 runs (99 to 102 atoms): 2,231 to 2,443 s each on 16 vCPUs (AMD EPYC).", "r²SCAN+rVV10 force constants in VASP, 4 runs (97 to 102 atoms): 377 to 909 s each on 16 vCPUs (AMD EPYC, Intel Xeon).", "r²SCAN+rVV10 elastic constants in VASP, 6 runs (97 to 102 atoms): 676 to 924 s each on 16 vCPUs (AMD EPYC, Intel Xeon).", "HSE06 levels in VASP, 4 runs (97 to 102 atoms): 93 to 109 s each on 16 vCPUs (AMD EPYC, Intel Xeon).", "r²SCAN optical spectrum in VASP, 4 runs (97 to 102 atoms): 452 to 1,156 s each on 16 vCPUs (AMD EPYC).", "melt and quench on the learned potential PET-MAD-S 1.6 (97 atoms): 3,846 s on 4 vCPUs (Intel Xeon)."]}